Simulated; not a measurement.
{"formula": "Am2Zr7O16", "space_group": "R-3", "property": "effective masses", "method": {"name": "r²SCAN without spin–orbit coupling or phonons, as the bare bands' conductivity masses, averaged over each edge's carriers at 300 K", "program": "The DFT code and BoltzTraP2 26.3.1"}, "notes": ["A carrier's mass is the harmonic mean over directions.", "The distance to the next band is the least at one k-point, among the states within 0.1 eV of the edge.", "A density-of-states mass is that of one band with both spins which would hold as many carriers.", "The moments are held in their order, which a real crystal may have lost at 300 K. Another order, even of nearly the same energy, can halve or double a heavy mass.", "Values are capped at 50 mₑ. A heavier mass is only rough, and the interpolation's noise can make it far too light.", "In reality an actinide's 5f bands are much changed by spin–orbit coupling and by correlation, which are left out, so the figures for any edge that is made of them are only a rough guide.", "Coordinates of k are in the reciprocal axes of the conventional cell.", "The remaining notes are on the crystal's structure and ground state.", "Nearly all the compounds of Am from which the hull is built are copies of like elements' compounds, so a missing competing phase is likelier than usual.", "A partly filled 5f shell has several states in r²SCAN, and a calculation can end in one that is up to 0.1 eV per atom above the lowest, with another gap and another ranking of the magnetic orders. In our tests against measurement, r²SCAN bound trivalent americium too weakly, by about 0.8 eV for each Am atom, and tetravalent by 0.4. So it can make americium divalent where it really isn't.", "The ground state's moments on americium are the spins alone, without the orbital moments that spin–orbit coupling brings. In trivalent americium, the usual kind, the orbital moment cancels the spin, so americium may really have no moment.", "r²SCAN puts the filled 5f levels of americium too high and the empty ones too low, so the real gap may be much wider than r²SCAN's, as it was by 1.5 to 2 eV in our tests of three dioxides.", "The ground state's two gaps alone don't show whether spin–orbit coupling has inverted the bands.", "With spin–orbit coupling a gap in r²SCAN is usually too narrow, unless the bands are inverted, so it needn't be nearer the real one than the gap without.", "r²SCAN can choose the wrong magnetic order, or give one to a crystal that really has none."], "caution": "Some of these results are doubtful; see the notes after them.", "structure": {"cell": {"a": 6.418, "c": 26.828}, "sites": [["Am", "6c", 0, 0, 0.3335], ["Zr", "3a", 0, 0, 0], ["Zr", "18f", 0.0013, 0.3728, 0.8848], ["O", "6c", 0, 0, 0.2366], ["O", "6c", 0, 0, 0.4275], ["O", "18f", 0.0072, 0.2811, 0.9579], ["O", "18f", 0.0139, 0.2904, 0.1367]], "relaxed_in": "r²SCAN", "starting_structure": "a guess, made by putting other elements into another crystal's structure, with its cell estimated from like compounds, by learned potentials and a fit to DFT's volumes"}, "values": {"electron_mass_mₑ": 1.3, "electron_masses_by_direction_mₑ": {"in the ab plane": 0.86, "along c": 14}, "electron_density_of_states_mass_mₑ": 2.3, "effective_density_of_conduction_states_at_300_K_per_cm3": 9e+19, "conduction_bottom_at": "near k = (0.68, −0.35, 0.11)", "distance_to_the_next_conduction_band_of_its_spin_eV": 0.15, "distance_to_the_conduction_bottom_of_the_other_spin_eV": 0.22, "hole_mass_mₑ": 46, "hole_masses_by_direction_mₑ": {"in the ab plane": "over 50", "along c": 32}, "hole_density_of_states_mass_mₑ": 16, "effective_density_of_valence_states_at_300_K_per_cm3": 1.6e+21, "valence_top_at": "zone-boundary point k = (0, 0, 1.5)", "distance_to_the_next_valence_band_of_its_spin_eV": 0.0, "distance_to_the_valence_top_of_the_other_spin_eV": "over 3"}, "ground_state": {"method": "r²SCAN", "program": "dft", "energy_above_hull_meV_per_atom": 1, "magnetic_order": "ferromagnetic", "kind_of_order_is_decided_in_this_method": false}, "notes_on_the_results": {"notes": ["Spin–orbit coupling, which is left out, takes much of r²SCAN's gap, so the real masses may be far from these, and even several times lighter.", "Holes, whose edge lies at the zone-boundary point k = (0, 0, 1.5): 59 mₑ in the ab plane and 32.1 along c, with a harmonic mean of 46.0. Their density-of-states mass, that of one band with both spins which would hold as many carriers as all their valleys do, is 15.7 mₑ. At the edge's own wavevector, the next band of its spin lies 0.09 eV lower. Among the states within 0.1 eV of the edge, that vertical distance falls to zero. The other spin's edge lies about 4.28 eV lower.", "The gap of these bands, 0.28 eV, is well under HSE06's, 1.23, so their edges may be other states than the real ones, or have other shapes.", "The remaining notes are on the crystal's structure and ground state.", "The magnetic order is undecided, since the lowest states are too close to rank with confidence."], "on_the_method": {"known_error": "We have no test on magnets or on bands as narrow as its holes', whose masses depend strongly on the functional, and whose real carriers often hop as small polarons."}}, "run_times": {"this_property": ["r²SCAN single point with band energies, 6 runs (25 atoms, 196 k-points, spin-polarised): from 66 s (bands at 1 k-point) to 3.0 min (bands at 244 k-points) on 16 vCPUs (Intel Xeon), summing to 14 min.", "BoltzTraP2, band interpolation and Boltzmann transport (25 atoms, 16 bands, 499 irreducible k-points): 7 s on 4 vCPUs (AMD EPYC).", "Together these used 3.8 vCPU-hours."]}}